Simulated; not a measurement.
{"fragment": "CH3CHCHC", "formula": "C4H5", "face": "Ni₂Al₃(10-11)", "about": "Part of a network of reactions for the thermal atomic layer deposition of Ni2Al3 on itself. The slab was cut from the crystal at rev-vdW-DF2's lattice (a = 4.023, c = 4.895 Å), and is 8.5 Å thick, with its lowest 56% of atoms held and Al outermost. In rev-vdW-DF2 it had the lowest surface energy of 27 endings of 9 low-index faces that aren't polar, each in its smallest cell, at chemical potentials midway between those of the film's equilibria with its two neighbouring solids. In rev-vdW-DF2's tests of this slab with Cl, CO and an adatom, a finer k-mesh than the energies' moved an energy of adsorption by up to 0.01 eV (0.9%), a wider cell (where the site was the same) by 0.01 eV (0.9%), and more held layers by 0.04 eV (2.9%), where the percentages are of those energies' mean size.", "method": "Plane-wave PAW DFT. rev-vdW-DF2 made the structures and vibrations, from starts that learned potentials proposed, and r²SCAN+rVV10, optB88-vdW and RPBE are single points on those structures. optB88-vdW is close kin to rev-vdW-DF2, so their agreement shows little, and RPBE has no dispersion, so it binds large fragments too weakly. A star marks what is adsorbed. Each fragment is alone in its cell on a clean face, where a film that grows is crowded and rough. Energies are electronic, with no zero-point energy unless they say so. The slab is Al60Ni30, with its lowest 50 atoms held, in a cell of 1.21 nm² by 27.5 Å, with a dipole correction. Its k-mesh is 2×2 shifted for structures and 3×3 for energies, which are extrapolated from a Gaussian smearing of 0.2 eV. Each energy had a search for lower electronic states. rev-vdW-DF2's also tested for a magnet, and the other methods have spin only where it found one. Free molecules and solids were relaxed in rev-vdW-DF2 too, in cells and meshes of their own, and each method has one cutoff for them and the slab. Atoms count as bonded within 1.22 times the sum of their covalent radii plus 0.1 Å, and hollows of different stacking aren't told apart. Wavenumbers are with the slab held still, so by the reduced mass the stretch of a bond to one of its atoms is too low, by up to about half where that atom is much the lighter.", "search": "The learned potential PET-MAD relaxed 112 starts, which were made by docking it at random sites. It then tried 64 changes to the lowest. Another learned potential relaxed 144 more starts. DFT relaxed 5 of the proposed structures.", "known_errors": ["Against 9 binding energies of H, O and small molecules on Ru, Rh and Ir, derived from measurements, the mean absolute error was 0.33 eV (29% of the mean size) in rev-vdW-DF2, 0.49 (43%) in r²SCAN+rVV10, 0.33 (29%) in optB88-vdW and 0.29 (25%) in RPBE. In rev-vdW-DF2, all of them were too strong. RPBE's error is mostly that of NH₃ and two alkanes, which it binds too weakly or not at all. In rev-vdW-DF2, 7 differences between them of over 0.2 eV (0.61 on average) were 25% off, and 100% had the right sign. So rev-vdW-DF2 missed our pass mark (0.2 eV and 25%, with differences under 50% off and 85% right in sign). Trends between faces are barely tested. No measured case had a halogen, a precursor or a large ligand, or was on Mo or a compound.", "A random 75 early fragments were searched again, about three times as hard and from another seed. In rev-vdW-DF2 that found a state over 0.1 eV lower (3% of a mean formation energy) in 6 of them, by at most 0.8 eV. The larger ones among them had had about 50 to 65 starts on PET-MAD, where later ones have 112."], "formation_energy_eV": {"reaction": "4 CH4(g) → CH3CHCHC* + 5.5 H2(g)", "rev-vdW-DF2": 3.24, "r²SCAN+rVV10": 3.61, "optB88-vdW": 3.13, "RPBE": 4.17, "range": "1.04 eV, 29% of their mean size (0.48 eV without RPBE)", "signs": "agree"}, "in_rev-vdW-DF2": {"bonded": "C to 4 Al", "bonds_to_the_slab_Å": {"C1–Al(s)": [2.05, 2.08, 2.14, 2.14]}, "own_bonds_Å": {"C1–C2": 1.49, "C2–H3": 1.1, "C2–C4": 1.35, "C4–H5": 1.1, "C4–C6": 1.5, "C6–H7": 1.1, "C6–H8": 1.1, "C6–H9": 1.1}, "bader_charge_e": -2.28, "bader_charges_e": {"C1": -2.17, "C2": -0.04, "H3": -0.01, "C4": -0.06, "H5": -0.05, "C6": 0.04, "H7": 0.0, "H8": 0.0, "H9": 0.0}, "work_function_eV": {"clean": 3.87, "with_it": 3.74}, "largest_move_of_a_slab_atom_Å": 0.07, "wavenumbers_cm-1": "26 47 75 187 207 229 255 437 460 629 753 904 913 1020 1064 1090 1268 1288 1362 1422 1439 1602 2922 2928 2962 2969 3008", "poses_and_their_eV_above_it_on_the_structures_mesh": [["C to 4 Al", 0.0], ["C to 4 Al; C to 1 Al (×2)", 0.02], ["C to 3 Al; C to 1 Al (×2)", 0.13]], "structure_Å": "C1 0.00 0.00 0.93; C2 0.06 0.13 2.41; H3 -0.42 -0.67 3.01; C4 0.64 1.12 3.11; H5 1.13 1.94 2.55; C6 0.68 1.24 4.60; H7 0.17 0.39 5.07; H8 1.72 1.26 4.97; H9 0.20 2.16 4.95; Al(s) 1.66 -1.00 0.03; Al(s) -1.67 0.99 0.02; Al(s) 0.94 1.57 -0.06; Al(s) -0.93 -1.56 -0.02"}, "run_times": ["a search for a fragment's poses with the learned potential PET-MAD (99 atoms): 830 s on 16 vCPUs (Intel Xeon).", "relaxations with a learned potential, and not DFT (99 atoms): 17 s on one shared H100.", "rev-vdW-DF2 relaxation of a slab, 6 runs (90 to 99 atoms): 31 to 407 s each on 16 vCPUs (AMD EPYC, Intel Xeon).", "rev-vdW-DF2 single point on a slab, with a search for lower electronic states, 4 runs (90 to 99 atoms): 22 to 1,004 s each on 16 vCPUs (AMD EPYC, Intel Xeon).", "r²SCAN+rVV10 single point on a slab, with a search for lower electronic states, 2 runs (90 to 99 atoms): 209 to 279 s each on 16 vCPUs (Intel Xeon).", "optB88-vdW single point on a slab, with a search for lower electronic states, 2 runs (90 to 99 atoms): 123 to 152 s each on 16 vCPUs (Intel Xeon).", "RPBE single point on a slab, with a search for lower electronic states, 2 runs (90 to 99 atoms): 133 to 205 s each on 16 vCPUs (Intel Xeon).", "rev-vdW-DF2 force constants of an adsorbate by finite differences in the DFT code, 2 runs (99 atoms): 480 to 573 s each on 16 vCPUs (AMD EPYC, Intel Xeon)."]}